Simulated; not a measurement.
{"formula": "SmSF", "space_group": "P4/nmm", "property": "electronic permittivity and Born charges", "method": {"name": "HSE06 perturbation theory, with the ions held, on the structure from r²SCAN", "program": "our DFT code", "known_error": "In our tests of HSE06 on 19 crystals without moments, the electronic permittivity was typically 2% from the measured one, and at worst 35% too low, but no tested crystal had 4f in the core."}, "notes": ["The indices and the reflectance, at normal incidence, hold well below the gap and above the vibrations, and the polarisability is by Clausius and Mossotti's relation. A single permittivity is a mean over directions, and the single index and the reflectance follow from the mean electronic permittivity. The principal indices are listed lowest first, and the birefringence is their spread.", "Tensors have x along a and y in the plane of a and b, and a Born tensor is that of the atom at its site's listed position, with a row for each direction of the field.", "The structure's stability wasn't tested in HSE06.", "The remaining notes are on the crystal's structure and ground state.", "Sm is calculated as trivalent, with its 4f electrons held in the core, so their moment and levels are left out. Its PAW file is pslibrary's, regenerated with an added f projector that was set by agreement with VASP.", "Sm's empty 4f level may really lie below the conduction band, and narrow the gap.", "The gap in r²SCAN is typically 20 to 30% too narrow, by our tests."], "structure": {"origin_choice": 2, "cell": {"a": 3.875, "c": 6.878}, "sites": [["Sm", "2c", 0.25, 0.25, 0.2274], ["S", "2c", 0.25, 0.25, 0.6473], ["F", "2a", 0.75, 0.25, 0]], "relaxed_in": "r²SCAN", "starting_structure": "a measured one from the Crystallography Open Database"}, "values": {"electronic_permittivity": 5.14, "refractive_index": 2.27, "principal_refractive_indices": [2.083, 2.353, 2.353], "birefringence": 0.27, "reflectance_below_the_gap": 0.15, "electronic_polarisability_Å3_per_formula_unit": 7.15, "electronic_permittivity_tensor": [[5.54, 0, 0], [0, 5.54, 0], [0, 0, 4.34]], "born_charges_e": [{"site": "Sm", "mean": 3.98, "tensor": [[4.06, 0, 0], [0, 4.06, 0], [0, 0, 3.81]]}, {"site": "S", "mean": -2.3, "tensor": [[-2.69, 0, 0], [0, -2.69, 0], [0, 0, -1.51]]}, {"site": "F", "mean": -1.68, "tensor": [[-1.37, 0, 0], [0, -1.37, 0], [0, 0, -2.31]]}]}, "ground_state": {"method": "r²SCAN", "program": "our DFT code", "energy_above_hull_meV_per_atom": 0, "magnetic_order_without_4f_moments": "none"}, "run_times": {"this_property": ["Our DFT code, HSE06 single point (6 atoms, 75 k-points): 20 s on 16 vCPUs (AMD EPYC).", "Our DFT code, HSE06 DFPT permittivity and Born charges with their ground state (6 atoms, 75 k-points, 144-point k-mesh for the field's response in a reduced basis, 600-point k-mesh for the sum of the electric susceptibility, 18-point k-mesh for the exact exchange in that response): 4.0 min on 16 vCPUs (AMD EPYC).", "Together these used 70 vCPU-minutes."]}}